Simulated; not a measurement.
{"formula": "YAuSe2", "space_group": "Pmn2_1", "property": "orbital make-up of the electronic states", "method": {"name": "r²SCAN+rVV10, with Löwdin's projections of the states", "program": "our DFT code", "known_error": "In our tests on 61 crystals, our DFT code and VASP agreed within 0.05 eV on a centre and 1 point on a share nine times in ten, but another choice of orbitals often changes a share by 10 to 60% of itself, and typically moves a centre by 0.1 eV, or by 0.3 for an early metal's d and 0.7 for a metal's p."}, "notes": ["Our DFT code projects the states on free atoms' orbitals, made orthogonal by Löwdin's method, and our own script averages over energy, so counts and shares are approximate.", "A shell's centre is the mean energy of the middle 80% of its filled states, over all its element's atoms, and its marks are the means around their 10% and 90% points. Its count includes its share of the bonds, so a formally empty shell has one too.", "Energies are from the valence-band top, and states are counted down to −12 eV, or −17 for Y 4d and Se 4p. A shell may have gaps between its marks, so its centre is a mean and needn't be a level. Weight in a distant band can pull a mark far out, and the centre too.", "The shares of the highest filled and the lowest empty state are means over any states that are degenerate with them. Those within 0.3 eV can differ, since a flatter band nearby can outweigh that state.", "The rest of the states lies in shells that aren't named, such as most elements' outer s, or in no orbital, as between the atoms. Most metals' empty p shells aren't projected on, so their neighbours' counts and shares take in part of that weight.", "The d shell of Y is wide enough to take in part of the neighbours' states, so its weight in the filled states can be too high.", "These states are calculated without spin–orbit coupling, which would split Au 5d and Se 4p.", "The remaining notes are on the crystal's structure and ground state.", "The gap in r²SCAN+rVV10 is typically 20 to 30% too narrow, by our tests.", "With spin–orbit coupling a gap in r²SCAN+rVV10 is usually too narrow, so it needn't be nearer the real one than the gap without."], "structure": {"cell": {"a": 4.243, "b": 7.33, "c": 6.412}, "sites": [["Y", "2a", 0, 0.2481, 0], ["Au", "2a", 0, 0.7626, 0.058], ["Se", "2a", 0, 0.5361, 0.3348], ["Se", "2a", 0, 0.9348, 0.7292]], "relaxed_in": "r²SCAN+rVV10", "starting_structure": "a calculated one from the Alexandria database"}, "values": {"filled_shells": {"Y 4d": {"electrons_per_atom": 1.7, "centre_eV": null, "lower_mark_eV": null, "upper_mark_eV": -1.0}, "Au 5d": {"electrons_per_atom": 9.6, "centre_eV": -3.15, "lower_mark_eV": -4.7, "upper_mark_eV": -1.4}, "Se 4p": {"electrons_per_atom": 4.7, "centre_eV": -2.66, "lower_mark_eV": -4.9, "upper_mark_eV": -0.7}}, "shares_within_0.3_eV_of_the_valence_band_top_percent": {"Se 4p": 53, "Au 5d": 24, "Y 4d": 4, "the rest": 19}, "shares_within_0.3_eV_of_the_conduction_band_bottom_percent": {"Y 4d": 73, "Se 4p": 6, "Au 5d": 2, "the rest": 19}, "shares_of_the_highest_filled_state_percent": {"Se 4p": 56, "Au 5d": 21, "Y 4d": 2, "the rest": 21}, "shares_of_the_lowest_empty_state_percent": {"Y 4d": 74, "Se 4p": 5, "Au 5d": 1, "the rest": 19}}, "ground_state": {"method": "r²SCAN+rVV10", "program": "our DFT code", "energy_above_hull_meV_per_atom": 68, "magnetic_order": "none"}, "notes_on_the_results": {"notes": ["Part of Y 4d lies far down, among the s bands, which pull its lower mark down to −11.0 eV, and can pull its centre too, which comes out at −3.38 eV, so neither is given as a value."]}, "run_times": {"this_property": ["Our DFT code, r²SCAN+rVV10 single point with density of states (8 atoms, 96 k-points, 936-point k-mesh for the density of states): 35 s on 16 vCPUs (AMD EPYC)."]}}